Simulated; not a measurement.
{"formula": "NiAsTe", "space_group": "P2_1/c", "property": "relaxed structure and formation energy", "method": {"name": "r²SCAN", "program": "dft", "known_error": "On compounds other than oxides and halides in our tests, it missed measured formation enthalpies by 0.06 eV per atom and volumes by 1.6% on average. Its competing phases and elements may have used any of our builds. Put on one zero, their energies agreed within 0.13 meV per atom in nine of ten, but about one magnetic run in fifty ended in another state."}, "notes": ["A learned potential took the relaxation's first steps, and DFT finished it. No distortion of lower symmetry was looked for, except any that an order of spins or orbitals brings, so the crystal may be unstable against one.", "The values with spin–orbit coupling rest on a further run, with no atom moved. All the others leave it out.", "The hull is built from a list of measured and predicted phases of these elements, in the same method. Most of those were relaxed by a learned potential and then loosely by DFT, which in a few left the potential's cell as it was.", "In our tests the cohesive energies of 22 transition metals missed by 0.4 eV per atom on average, and a compound carries its elements' errors in proportion.", "The states at the Fermi level are averaged over about 0.1 eV."], "values": {"formation_energy_eV_per_atom": -0.205, "energy_above_hull_meV_per_atom": 47, "cohesive_energy_eV_per_atom": 3.47, "band_gap_eV": 0.0, "states_at_fermi_level_per_eV_per_atom": 0.57, "unenhanced_sommerfeld_coefficient_mJ_per_K2_per_mol_of_atoms": 1.34, "density_g_per_cm3": 7.43, "volume_Å3_per_atom": 19.46, "magnetic_order": "none", "formation_energy_with_spin_orbit_eV_per_atom": -0.201, "band_gap_with_spin_orbit_eV": 0.0, "states_at_fermi_level_with_spin_orbit_per_eV_per_atom": 0.57, "dimensions_of_bonding": 3, "is_polar": false, "nearest_neighbours_Å": {"Ni–As": 2.4, "Ni–Te": 2.57}, "neighbours": {"Ni": "3 As (1 at 2.40, 1 at 2.41 and 1 at 2.42 Å) and 3 Te (1 at 2.57, 1 at 2.60 and 1 at 2.63 Å) [NiAs₃Te₃ octahedron, angles 81 to 99°]", "As": "3 Ni (1 at 2.40, 1 at 2.41 and 1 at 2.42 Å) and 1 Te at 2.71 Å", "Te": "3 Ni (1 at 2.57, 1 at 2.60 and 1 at 2.63 Å) and 1 As at 2.71 Å"}, "shortest_distances_of_other_pairs_Å": {"Ni–Ni": 3.67}, "lowest_mixture_of_other_formulas": [{"formula": "NiAs2", "space_group": "Pnnm", "share_of_atoms": 0.5, "formation_energy_eV_per_atom": -0.28, "structure_is_from": "the Materials Project"}, {"formula": "NiTe2", "space_group": "P-3m1", "share_of_atoms": 0.5, "formation_energy_eV_per_atom": -0.225, "structure_is_from": "the Materials Project"}], "energy_above_that_mixture_meV_per_atom": 47}, "structure": {"cell": {"a": 6.338, "b": 6.064, "c": 6.32, "beta": 105.99}, "sites": [["Ni", "4e", 0.234, 0.0137, 0.2475], ["As", "4e", 0.1314, 0.1347, 0.8677], ["Te", "4e", 0.3491, 0.6281, 0.152]], "relaxed_in": "r²SCAN", "before_relaxation": {"source": "a calculated one from the Alexandria database", "space_group": "P2_1/c", "cell": {"a": 6.358, "b": 6.1, "c": 6.358, "beta": 105.77}, "sites": [["Ni", "4e", 0.2353, 0.0143, 0.248], ["As", "4e", 0.1308, 0.1363, 0.8688], ["Te", "4e", 0.3493, 0.629, 0.1507]]}}, "notes_on_the_results": {"notes": ["Through its 3 As, Ni shares an edge with 1 Ni, and corners with 4 Ni (Ni–As–Ni 124°). That count leaves out Te.", "The formation energy is relative to ferromagnetic fcc Ni, black As (not its usual form) and trigonal Te.", "Another structure of this formula, one built by analogy with a form of NiAsSe, in space group P2_13, lies 15 meV per atom above the crystal.", "The relaxed crystal is itself among the listed phases, one built by analogy with a form of FeAsTe.", "No lower state came from starting with parallel or opposed spins. The first, coarse run had moments, which died in the relaxation."]}, "run_times": {"relaxation_and_ground_state": ["The learned potential PET-OMat, first guess at the structure, which DFT may not use (12 atoms): 9 s on 4 vCPUs (AMD EPYC).", "r²SCAN single point, 3 runs (12 atoms): from 19 s (36 k-points, spin-polarised) to 45 s (144 k-points, light settings) on 4 vCPUs (Intel Xeon), summing to 93 s.", "r²SCAN single point, 9 runs: from 10 s (12 atoms, 150 k-points, spin-polarised, light settings) to 30 s (24 atoms, 72 k-points, spin-polarised, light settings) on 16 vCPUs, summing to 2.4 min.", "r²SCAN relaxation, 3 runs (12 atoms): from 22 s to 30 s (both of those: 150 k-points, spin-polarised, 6 steps) on 16 vCPUs (AMD EPYC), summing to 80 s.", "r²SCAN single point with band energies (12 atoms, 200 k-points, bands at 309 k-points): 27 s on 16 vCPUs (Intel Xeon).", "r²SCAN single point with density of states (12 atoms, 90 k-points, 720-point k-mesh for the density of states): 14 s on 16 vCPUs (AMD EPYC).", "r²SCAN+SOC single point with density of states (12 atoms, 90 k-points, 720-point k-mesh for the density of states): 77 s on 16 vCPUs (Intel Xeon).", "Together these used 98 vCPU-minutes."]}}